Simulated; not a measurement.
{"formula": "Ca2Cu3O5", "space_group": "Immm", "property": "relaxed structure and formation energy", "method": {"name": "r²SCAN", "program": "dft", "known_error": "On oxides and halides in our tests, it missed measured formation enthalpies by 0.07 eV per atom and volumes by 1% on average. Its competing phases and elements may have used any of our builds. Put on one zero, their energies agreed within 0.13 meV per atom in nine of ten, but about one magnetic run in fifty ended in another state."}, "notes": ["The hull is built from a list of measured and predicted phases of these elements, in the same method. Most of those were relaxed by a learned potential and then loosely by DFT, which in a few left the potential's cell as it was.", "In our tests the cohesive energies of 22 transition metals missed by 0.4 eV per atom on average, and a compound carries its elements' errors in proportion.", "A label such as Cu1 counts that element's sites, in the structure's order.", "The formation energy is relative to fcc Ca, fcc Cu and O₂ molecules.", "Its gap is called direct or indirect in the zone of the magnetic cell, which is twice as large as the crystal's primitive cell and folds its bands.", "r²SCAN can choose the wrong magnetic order, or give one to a crystal that really has none."], "caution": "Some of these results are doubtful; see the notes after them.", "structure": {"cell": {"a": 3.154, "b": 3.844, "c": 18.49}, "sites": [["Ca", "4i", 0, 0, 0.3965], ["Cu", "2a", 0, 0, 0], ["Cu", "4i", 0, 0, 0.2087], ["O", "2d", 0.5, 0, 0.5], ["O", "4i", 0, 0, 0.1031], ["O", "4j", 0.5, 0, 0.2904]], "relaxed_in": "r²SCAN", "before_relaxation": {"source": "a calculated one from the Open Quantum Materials Database", "space_group": "Immm", "cell": {"a": 3.148, "b": 3.845, "c": 18.388}, "sites": [["Ca", "4i", 0, 0, 0.396], ["Cu", "2a", 0, 0, 0], ["Cu", "4i", 0, 0, 0.2099], ["O", "2d", 0.5, 0, 0.5], ["O", "4i", 0, 0, 0.1035], ["O", "4j", 0.5, 0, 0.291]]}}, "values": {"formation_energy_eV_per_atom": -1.705, "energy_above_hull_meV_per_atom": 62, "cohesive_energy_eV_per_atom": 4.71, "band_gap_eV": 0.55, "gap_is_direct": false, "least_direct_gap_eV": 0.71, "density_g_per_cm3": 5.2, "volume_Å3_per_atom": 11.21, "magnetic_order": "antiferromagnetic", "kind_of_order_is_decided_in_this_method": true, "net_moment_μB_per_formula_unit": 0.0, "dimensions_of_bonding": 3, "is_polar": false, "nearest_neighbours_Å": {"Cu–O": 1.91, "Ca–O": 2.48}, "neighbours": {"Ca": "8 O (2 at 2.48, 4 at 2.49 and 2 at 2.52 Å) [CaO₈ cube]", "Cu1": "4 O (2 at 1.91 and 2 at 1.92 Å) [CuO₄ square]", "Cu2": "5 O (2 at 1.92, 1 at 1.95 and 2 at 2.18 Å) [distorted CuO₅ trigonal bipyramid]", "O1": "2 Cu at 1.92 Å (180° apart) and 4 Ca at 2.48 Å", "O2": "2 Cu at 1.91 and 1.95 Å (180° apart) and 4 Ca at 2.49 Å", "O3": "4 Cu (2 at 1.92 and 2 at 2.18 Å, the nearest two 179° apart) and 2 Ca at 2.52 Å"}, "shortest_distances_of_other_pairs_Å": {"Cu–Cu": 2.92, "Ca–Cu": 3.14, "Ca–Ca": 3.15}, "lowest_mixture_of_other_formulas": [{"formula": "CaCu3O4", "space_group": "Pm-3n", "share_of_atoms": 0.64, "formation_energy_eV_per_atom": -1.402, "structure_is_from": "the Materials Project"}, {"formula": "Ca2CuO3", "space_group": "Immm", "share_of_atoms": 0.36, "formation_energy_eV_per_atom": -2.418, "structure_is_from": "the Materials Project"}], "energy_above_that_mixture_meV_per_atom": 62}, "notes_on_the_results": {"notes": ["A learned potential took the relaxation's first steps, and DFT finished it. Its relaxation looked for no distortion of lower symmetry, except any that an order of spins or orbitals brings. A separate calculation of its harmonic phonons, in the same method, gave an imaginary mode. That may mean that the crystal would distort at 0 K, but in a metal or a magnet it can also be only an error of that calculation. These values are for the structure as given.", "Through its 8 O, Ca shares faces with 2 Ca, edges with 3 Ca and 9 Cu, and corners with 6 Ca and 2 Cu. Through its 4 O, Cu1 shares edges with 8 Ca, and corners with 4 Cu (Cu–O–Cu 180°). Through its 5 O, Cu2 shares edges with 5 Ca and 4 Cu, and corners with 2 Ca and 5 Cu (Cu–O–Cu 92 to 180°).", "Another structure of this formula, one built by analogy in space group Cmmm, lies 34 meV per atom below the crystal. That structure has a formation energy of −1.740 eV per atom and 11.7 Å³ per atom, and is listed with 10 atoms in its primitive cell. On its own mesh of k-points, that structure's gap is 0.9 eV in r²SCAN (a full calculation may find another magnetic order, and a gap that differs by about 1 eV).", "The relaxed crystal is itself among the listed phases, one built by analogy.", "Without a U, the gap in r²SCAN of a compound with moments on an open d shell can be several times too narrow."]}, "run_times": {"relaxation_and_ground_state": ["The learned potential PET-MAD, first guess at the structure, which DFT may not use (10 atoms): 13 s on 4 vCPUs (AMD EPYC).", "r²SCAN single point, 8 runs (10 atoms): from 11 s (96 k-points, spin-polarised) to 28 s (392 k-points, spin-polarised, light settings) on 4 vCPUs (AMD EPYC), summing to 2.8 min.", "r²SCAN single point, 7 runs (spin-polarised): from 13 s (20 atoms, 162 k-points, light settings) to 20 s (20 atoms, 216 k-points) on 16 vCPUs (AMD EPYC), summing to 1.8 min.", "r²SCAN relaxation, 3 runs (spin-polarised, 5 steps): from 17 s (20 atoms, 108 k-points) to 20 s (10 atoms, 400 k-points) on 16 vCPUs (AMD EPYC), summing to 56 s.", "r²SCAN single point, 2 runs (20 atoms, spin-polarised, light settings): 22 s (144 k-points) and 25 s (196 k-points) on 16 vCPUs (AMD EPYC).", "r²SCAN single point (10 atoms, 80 k-points, spin-polarised): 9 s on 4 vCPUs (AMD EPYC).", "r²SCAN relaxation (10 atoms, 400 k-points, spin-polarised, 7 steps): 15 s on 16 vCPUs (AMD EPYC).", "r²SCAN single point with band energies, 3 runs (20 atoms, 216 k-points, spin-polarised): from 22 s (bands at 15 k-points) to 46 s (bands at 186 k-points) on 16 vCPUs, summing to 1.8 min.", "Together these used 1.7 vCPU-hours."]}}